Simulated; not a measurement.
{"formula": "GdPtP", "space_group": "P-6m2", "property": "optical response and colour of a metal", "method": {"name": "r²SCAN", "program": "dft", "known_error": "In our tests on 21 metals, its reflectance near 633 nm missed the measured one by 4 percentage points in the median, but by 19 to 28 in copper, TiN and AuAl₂, and in an earlier test by 38 in VN."}, "notes": ["The spectrum is that of independent particles, without local fields or spin–orbit coupling. The free electrons' damping isn't calculated, but taken as 0.1 eV. The transitions between bands are smeared by 0.1 eV, and their lifetimes, which would smooth peaks and dips, are left out.", "A reflectance is a flat surface's at normal incidence, and the colour is that of its mirror reflection in daylight. They and ε are means over polarisations. The film is free-standing and has that mean ε, and the sunlight is AM1.5G. The sphere is far smaller than the wavelength, and a value for a range is a mean over photon energy.", "These are the figures of the magnetic order that is given, and can change much with that order. The plasma energy and colour can be far off if the moments are false. r²SCAN misplaces the f levels of Gd, so the transitions from or to them are unreliable.", "The lowest plasmon is taken as the first energy at which ε₁ rises through zero with an ε₂ under 2, or under 5 if that zero is sharp. The strongest peak of energy loss can lie far higher. Over 8 eV ε₁ often grazes zero, so the plasmon can be many eV wide, and another zero could have counted. Its energy hasn't been tested against measurement.", "The remaining notes are on the crystal's structure and ground state.", "r²SCAN can choose the wrong magnetic order in a metal."], "structure": {"cell": {"a": 4.125, "c": 3.955}, "sites": [["Gd", "1a", 0, 0, 0], ["Pt", "1d", "1/3", "2/3", 0.5], ["P", "1f", "2/3", "1/3", 0.5]], "relaxed_in": "r²SCAN", "starting_structure": "a calculated one from the Materials Project"}, "values": {"unscreened_plasma_energy_of_free_electrons_eV": 3.7, "least_unscreened_plasma_energy_over_polarisations_eV": 3.39, "polarisation_of_plasmon_and_onset": "across c", "lowest_plasmon_eV": 16.04, "interband_onset_eV": null, "reflectance_percent": {"450 nm": 38, "550 nm": 43, "633 nm": 47, "650 nm": 46}, "permittivity_at_633_nm": {"ε1": 5.5, "ε2": 17}, "interband_ε2": {"0.5 eV": 14, "0.75 eV": 20, "1 eV": 12, "1.25 eV": 8.7, "1.5 eV": 13, "2 eV": 16, "3 eV": 12, "5 eV": 9.1}, "colour_CIELAB": {"L*": 71, "a*": 3, "b*": 6, "C*": 7}, "sunlight_absorbed_by_an_opaque_piece_percent": 55, "daylight_through_a_10_nm_film_percent": 34, "width_of_hyperbolic_range_eV": 0.0, "absorption_of_a_small_sphere_in_water_um2_per_um3": {"400 to 700 nm": 15, "700 to 1350 nm": 5.6}, "mean_interband_ε2_from_800_to_2500_nm": 14}, "ground_state": {"method": "r²SCAN", "program": "dft", "energy_above_hull_meV_per_atom": 0, "magnetic_order": "ferromagnetic"}, "notes_on_the_results": {"notes": ["The free electrons' plasma energy is 3.70 eV (3.8 across c and 3.4 along c). The plasmon is given for light polarised across c, where the crystal conducts best. That polarisation's ε₁ first rises through zero at 1.13 eV, but with an ε₂ of 12 that is too damped to count as a plasmon. The lowest zero that is sharp, or has little loss, is the plasmon at 16.04 eV. By axis, the lowest plasmons are: none under 8 eV (a zero at 1.13 eV is too damped) across c and 0.87 eV along c.", "Up to 8 eV, the mean ε₂ of the transitions between bands has local peaks of 20 at 0.7 eV and 16 at 1.9 eV. For light polarised across c, the ε₂ of the transitions between bands is already over 1 at 0.3 eV, the lowest energy that is looked at, so no onset is given. A clear window, in which it stays under 1 just above the plasmon, is looked for only where the plasmon lies under 5 eV.", "At 633 nm, by axis, ε is 3.1 + 19i across c and 10 + 11i along c. Depending on the polarisation, it reflects 50% across c and 39% along c, a contrast of 12 points by the unrounded values.", "Between 0.5 and 5 eV, a small sphere of it in water absorbs with its most prominent peak at 0.79 eV, where its cross-section for each volume is 12 μm² per μm³ and ε is −3.3 + 2.8i for the polarisation that absorbs most. By 5 eV that cross-section has risen further, to 44. The sphere's plasmon needs ε₁ near −3.5 and a small ε₂.", "From 6.66 eV to 7.38 eV, ε₁ is negative for one polarisation and positive for another, and that is the widest of several such stretches. But to count as hyperbolic it has to be larger in size than ε₂ in both, and no such range is 0.05 eV wide. Within that stretch it comes nearest at 7.16 eV, where ε is −0.43 + 6.7i across c and 1.2 + 7.4i along c."]}, "run_times": {"this_property": ["r²SCAN single point with independent-particle optics (3 atoms, 18×18×18 k-mesh, 35 empty bands, spin-polarised): 12 min on 4 vCPUs (AMD EPYC)."]}}